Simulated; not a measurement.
{"reaction": "GaCl2(OtBu) → GaCl2(OH) + Me2C=CH2", "what": "Loss of an alkene from OtBu in (tert-butoxo)dichlorogallium, in the gas", "ligands": {"OtBu": "tert-butoxo", "OH": "hydroxo"}, "about": "Each species is calculated as one uncharged molecule in vacuum, in its lowest form found, whatever its form in a real solid, liquid or vapour. Molecules are chosen to fill series, and some have never been made.", "series": ["Loss of an alkene from OtBu in MCl2(OtBu), in the gas", "Loss of an alkene from X in GaCl2X, in the gas", "Loss of an alkene from OtBu in Ga(OtBu)Z2, in the gas"], "method": {"program": "The DFT code, in Gaussian basis sets, with all electrons and scalar relativity (X2C).", "structures": "Shapes, conformers and spins were searched with the learned potential OrbMol-v2. The lowest few of each spin were then relaxed in PBE0-D3(BJ), which also gave the harmonic vibrations. That used x2c-TZVPPall on C and H, and the energies' basis on other atoms.", "energies": "Single points on those structures, each with a search for lower electronic states, in x2c-TZVPPall (quadruple zeta from K on) with added diffuse functions, and with no counterpoise correction. Open shells are unrestricted, and so is a singlet where that lowers it. Each species has the spin that is lowest in ωB97M-V, which is the main method. ωB97M(2) is a double hybrid.", "CCSD(T)": "On restricted Hartree–Fock orbitals, in x2c-TZVPPall, plus MP2's change on going to x2c-QZVPPall with added diffuse functions. Hf to Hg instead have cc-pwCVTZ-PP and cc-pwCVQZ-PP, with core potentials. The valence is correlated, with any shells just under it, and the rest is frozen. It isn't extrapolated to a complete basis.", "thermal_terms": "An ideal gas at 1 bar, of rigid rotors with PBE0-D3(BJ)'s unscaled harmonic vibrations. The entropy of modes under about 100 cm⁻¹ is damped by Grimme's formula. Only one conformer counts, so entropies and free energies of floppy molecules are rough. All the methods share these terms, and the spin–orbit shift.", "charges_and_bond_orders": "Intrinsic charges and spin populations come from the DFT code's own form of intrinsic atomic orbitals, and bond orders are Wiberg–Mayer indices in similar orbitals.", "spin_orbit_coupling": "Only degenerate radicals' first-order lowering is counted, from their PBE0 orbitals, or for a free atom from the DFT code's built-in PBE atom."}, "check_against_measurements": "This kind of step is unchecked, as the check had no such case. On 16 measured enthalpies of reductive elimination (of H2, CH4, SiH4 or a halogen, mostly from groups 13 and 14), ωB97M-V is off by a mean of 11 kJ/mol (3.7%), and passes the marks that were set beforehand.", "check_of_the_search": "Of 139 random reactions that were searched again, with 2.5 times the effort and other random starts, 0 of 263 species and 2 of 32 saddles came out over 4 kJ/mol lower. The largest fall in a barrier was 41 kJ/mol (13%). The reaction enthalpies moved by a mean of 0.1 kJ/mol (0.04%). That leaves out 1 whose repeat hadn't ended.", "products_less_reactants": {"enthalpy_at_298_K_kJ_per_mol": {"ωB97M-V": 62.2, "PBE0-D3(BJ)": 66.1, "r²SCAN-D4": 63.9, "ωB97M(2)": 65.0, "CCSD(T)": 61.2}, "agreement": "The 5 values agree on its sign. They span 5 kJ/mol, or 8% of ωB97M-V's.", "its_parts_kJ_per_mol": {"ωB97M-V electronic energy": 71.3, "spin–orbit shift": 0.0, "PBE0-D3(BJ) zero-point energy": -11.0, "heating to 298 K": 1.8}, "PBE0-D3(BJ)_entropy_at_298_K_J_per_mol_K": 186, "ωB97M-V_Gibbs_energy_at_1_bar_kJ_per_mol": {"298 K": 7, "500 K": -33, "700 K": -73}, "D3(BJ)_dispersion's_part_of_PBE0's_value_kJ_per_mol": 14.5}, "barrier": {"path": "One step, in the reactant's spin, in which a hydrogen moves from the alkyl group's second carbon to the ligand's donor atom, whose bond to that group breaks. No other mechanism was searched, and one may be faster.", "search": "It's the lowest found in 24 tries with the learned potential OrbMol-v2, refined in PBE0-D3(BJ). It was followed downhill to both sides in PBE0-D3(BJ) too.", "check_against_measurements": "This kind of step is unchecked, as the check had no such case. A check on 9 measured activation energies (of β-hydride elimination from alkyls of B, Al and Ga, and of the decay of SiH4, Si2H6 and GeH4) missed its marks, as only 5 gave a saddle in PBE0. With ωB97M-V added for such saddles, 9 of the same cases give one, and ωB97M-V is off by a mean of 10 kJ/mol (6.3%), and most on Si2H6, whose saddle lies under its products. Its changes between like molecules are 83% off, and too few are clear for a verdict.", "from_the_separate_reactants_to_the_saddle_without_tunnelling": {"enthalpy_at_298_K_kJ_per_mol": {"ωB97M-V": 226.0, "PBE0-D3(BJ)": 217.2, "r²SCAN-D4": 199.6, "ωB97M(2)": 225.9, "CCSD(T)": 232.9}, "agreement": "The 5 values agree on its sign. They span 33 kJ/mol, or 15% of ωB97M-V's.", "its_parts_kJ_per_mol": {"ωB97M-V electronic energy": 244.5, "spin–orbit shift": 0.0, "PBE0-D3(BJ) zero-point energy": -20.2, "heating to 298 K": 1.6}, "PBE0-D3(BJ)_entropy_at_298_K_J_per_mol_K": 20, "ωB97M-V_Gibbs_energy_at_1_bar_kJ_per_mol": {"298 K": 220, "500 K": 217, "700 K": 213}, "D3(BJ)_dispersion's_part_of_PBE0's_value_kJ_per_mol": 1.7}, "saddle_in_PBE0-D3(BJ)": {"imaginary_wavenumber_cm⁻¹": 1283, "breaking": [{"bond": "C–H", "length_Å": 1.258, "order": 0.51}, {"bond": "O–C", "length_Å": 2.177, "order": 0.25}], "forming": [{"bond": "O–H", "length_Å": 1.39, "order": 0.27}], "moving_hydrogen's_intrinsic_charge_e": 0.33, "centre's_intrinsic_charge_e": 0.92, "atoms_Å": "Ga 0.000 0.000 0.000; Cl -1.358 1.636 0.047; Cl 1.685 0.261 -1.305; C 0.857 -3.768 -0.445; C 0.777 -3.469 1.003; C 2.021 -3.066 1.696; C -0.381 -3.791 1.738; O -0.115 -1.488 0.863; H 1.320 -4.758 -0.545; H -0.131 -3.814 -0.899; H 1.480 -3.049 -0.974; H 1.809 -2.611 2.662; H 2.622 -2.391 1.090; H 2.604 -3.979 1.872; H -0.282 -3.901 2.812; H -0.672 -2.591 1.499; H -1.126 -4.415 1.257"}}, "rates": {"method": "Transition-state theory for this one path, with no tunnelling or recrossing. It's capped where the step or its reverse would outrun the collisions of hard spheres 5 Å across. It's the forward rate alone, in the high-pressure limit, so a small molecule at a reactor's pressure can be far slower, and a surface far faster. The rates aren't checked against measurements, and an error of 10 kJ/mol changes one 8-fold at 300 °C. The methods share their entropies, whose error can be tenfold too, and isn't in the spread.", "200 °C": {"log10_of_the_rate_per_s": {"ωB97M-V": -11.0, "PBE0-D3(BJ)": -10.0, "r²SCAN-D4": -8.1, "ωB97M(2)": -11.0, "CCSD(T)": -11.7}, "spread_across_methods_in_powers_of_ten": 3.7, "in_ωB97M-V": {"set_by": "the saddle", "ΔH_kJ_per_mol": 226, "log10_of_the_prefactor_of_exp(−ΔH/RT)_per_s": 14.0}}, "300 °C": {"log10_of_the_rate_per_s": {"ωB97M-V": -6.5, "PBE0-D3(BJ)": -5.8, "r²SCAN-D4": -4.1, "ωB97M(2)": -6.5, "CCSD(T)": -7.2}, "spread_across_methods_in_powers_of_ten": 3.0, "in_ωB97M-V": {"set_by": "the saddle", "ΔH_kJ_per_mol": 227, "log10_of_the_prefactor_of_exp(−ΔH/RT)_per_s": 14.1}}, "400 °C": {"log10_of_the_rate_per_s": {"ωB97M-V": -3.4, "PBE0-D3(BJ)": -2.8, "r²SCAN-D4": -1.4, "ωB97M(2)": -3.4, "CCSD(T)": -4.0}, "spread_across_methods_in_powers_of_ten": 2.6, "in_ωB97M-V": {"set_by": "the saddle", "ΔH_kJ_per_mol": 227, "log10_of_the_prefactor_of_exp(−ΔH/RT)_per_s": 14.2}}}, "species": [{"species": "GaCl2(OtBu)", "name": "(tert-butoxo)dichlorogallium", "formula": "C4H9Cl2GaO", "spin": "singlet", "starts_relaxed": {"by the learned potential": 32, "by DFT, until clearly higher": 1}, "in_PBE0-D3(BJ)": {"bonds_to_the_centre": [{"ligand": "Cl", "count": 1, "distances_Å": {"Ga–Cl": 2.107}, "bond_order": 1.01, "relaxed_force_constant_N_per_m": 265, "ligand's_intrinsic_charge_e": -0.29}, {"ligand": "Cl", "count": 1, "distances_Å": {"Ga–Cl": 2.12}, "bond_order": 0.95, "relaxed_force_constant_N_per_m": 248, "ligand's_intrinsic_charge_e": -0.31}, {"ligand": "OtBu", "count": 1, "distances_Å": {"Ga–O": 1.748}, "bond_order": 0.9, "relaxed_force_constant_N_per_m": 405, "ligand's_intrinsic_charge_e": -0.36}], "angles_degrees": {"Cl–Ga–Cl": [118], "Cl–Ga–O": [116, 126]}, "centre's_charge_e": {"intrinsic": 0.96, "Bader": 1.71}, "dipole_moment_D": 2.4, "highest_filled_level_eV": -8.42, "orbital_gap_eV": 6.89, "zero_point_energy_kJ_per_mol": 337.3, "entropy_at_298_K_J_per_mol_K": 438, "strongest_harmonic_infrared_bands_[cm⁻¹,km/mol]": [[452, 95], [998, 179], [1214, 137], [1393, 46], [3140, 65]], "atoms_Å": "Ga 0.000 0.000 0.000; Cl -1.226 1.706 0.159; Cl 1.784 0.165 -1.134; C 0.217 -3.278 -0.538; C 0.089 -2.713 0.869; C 1.452 -2.572 1.527; C -0.824 -3.587 1.713; O -0.562 -1.436 0.823; H 0.646 -4.281 -0.514; H -0.765 -3.336 -1.010; H 0.868 -2.653 -1.153; H 1.346 -2.129 2.519; H 2.113 -1.942 0.927; H 1.932 -3.546 1.637; H -0.939 -3.159 2.710; H -1.810 -3.657 1.253; H -0.411 -4.593 1.810"}}, {"species": "GaCl2(OH)", "name": "dichloro(hydroxo)gallium", "formula": "HCl2GaO", "spin": "singlet", "starts_relaxed": {"by the learned potential": 24, "by DFT, until clearly higher": 3}, "in_PBE0-D3(BJ)": {"bonds_to_the_centre": [{"ligand": "Cl", "count": 1, "distances_Å": {"Ga–Cl": 2.1}, "bond_order": 1.01, "relaxed_force_constant_N_per_m": 273, "ligand's_intrinsic_charge_e": -0.29}, {"ligand": "Cl", "count": 1, "distances_Å": {"Ga–Cl": 2.114}, "bond_order": 0.97, "relaxed_force_constant_N_per_m": 257, "ligand's_intrinsic_charge_e": -0.31}, {"ligand": "OH", "count": 1, "distances_Å": {"Ga–O": 1.756}, "bond_order": 0.89, "relaxed_force_constant_N_per_m": 410, "ligand's_intrinsic_charge_e": -0.41}], "angles_degrees": {"Cl–Ga–Cl": [121], "Cl–Ga–O": [119, 121]}, "centre's_charge_e": {"intrinsic": 1.0, "Bader": 1.71}, "dipole_moment_D": 1.38, "highest_filled_level_eV": -9.44, "orbital_gap_eV": 7.65, "zero_point_energy_kJ_per_mol": 43.0, "entropy_at_298_K_J_per_mol_K": 334, "strongest_harmonic_infrared_bands_[cm⁻¹,km/mol]": [[364, 91], [462, 90], [730, 103], [881, 95], [3898, 87]], "atoms_Å": "Ga 0.000 0.000 0.000; Cl -0.333 0.866 -1.884; Cl 1.883 -0.824 0.493; O -1.319 -0.025 1.158; H -1.081 -0.439 1.990"}}, {"species": "Me2C=CH2", "name": "isobutene", "formula": "C4H8", "smiles": "C=C(C)C", "spin": "singlet"}], "run_times": ["search over shapes, conformers and spins, with the learned potential OrbMol-v2, 3 runs (5 to 17 atoms): 15 to 85 s each on 4 vCPUs (AMD EPYC, Intel Xeon).", "PBE0-D3(BJ) relaxations and vibrations, in the DFT code (17 atoms): 157 s on 8 vCPUs (AMD EPYC).", "single points in four functionals, with PBE0's charges and bond orders, in the DFT code, 2 runs (17 atoms): 124 to 133 s each on 8 vCPUs (AMD EPYC).", "PBE0-D3(BJ) relaxations and vibrations, in the DFT code, 2 runs (5 to 12 atoms): 16 to 117 s each on 4 vCPUs (AMD EPYC).", "single points in four functionals, with PBE0's charges and bond orders, in the DFT code, 2 runs (5 to 12 atoms): 49 to 53 s each on 4 vCPUs (AMD EPYC).", "CCSD(T) in a triple-zeta basis, and MP2 in a quadruple-zeta one, in the DFT code, 2 runs (17 atoms): 363 to 439 s each on 16 vCPUs (AMD EPYC).", "CCSD(T) in a triple-zeta basis, and MP2 in a quadruple-zeta one, in the DFT code, 2 runs (5 to 12 atoms): 16 to 17 s each on 8 vCPUs (AMD EPYC).", "search for the saddle point, with the learned potential OrbMol-v2 (17 atoms): 144 s on 4 vCPUs (Intel Xeon).", "PBE0-D3(BJ) saddle search and vibrations, in the DFT code (17 atoms): 585 s on 8 vCPUs (AMD EPYC)."]}